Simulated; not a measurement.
{"material": "amorphous SiO₂/largely crystalline HfO₂ with an oxide layer of 50% Ba and 50% Nd", "family": "dipole layers between amorphous silica and largely crystalline hafnia", "design": {"dopant": "Ba", "codopant": "Nd", "share": 50}, "added_cations_1e14_per_cm2": {"Ba": 3.63, "Nd": 3.63}, "method": "Learned potentials made this structure. NEP89 quenched the two films, and PET-MAD relaxed them, and then, with every mass set to 25 u, melted the middle of the stack at 5000 K, held it at 3200 K for 4.5 ps, cooled it to 1400 K in 9 ps and then to 100 K, and relaxed it. r²SCAN in our DFT code at 500 eV (PAW, Γ point, dipole correction) then relaxed it for up to 12 steps, towards 0.12 eV/Å. Atoms tagged 0 stayed where the potentials put them, and those tagged 2 moved as one body. The undoped stacks' and crystalline oxides' values were calculated beforehand in our DFT code, with the same PAW files. A threshold shift is the vacuum step of a blank, which is the same stack with a layer of HfO₂, less this stack's. The learned potential is poor for open 4f shells, so it melted La in place of Nd, and only the DFT relaxation tells the two apart. There Nd is trivalent, with its 4f electrons held in the core, so their levels are left out of the gap.", "check_against_measurements": "This method missed its check: for six elements, differences between mean shifts were 0.32 V off, where 0.25 was allowed and predicting no change gives 0.44. That supports a large change's direction, and not its size. The other quantities are unchecked. No measured shift was compared for Ba. No measured shift was compared for Nd.", "limits": "There is no silicon channel, gate metal or fixed charge, and the layer was put at the interface by hand. The potentials have no explicit long-range electrostatics. PET-MAD's energies favour large dipoles more than r²SCAN's do, so it probably exaggerates differences between layers. The slab's free faces can set its gap. The melt's height is fixed by an assumed volume for each oxide, which the added thickness mostly repeats.", "note": "This is one small glass. Its step scatters from glass to glass by 0.6 to 1.2 V, depending on the layer, so only the mean of many is a prediction. A state's shares are as our DFT code divides it among the atoms, and another division would give other shares.", "caution": "Some of these results are doubtful; see the notes after them.", "zero_of_the_shifts": "The blank only adds HfO₂ to HfO₂, which should shift nothing, yet its vacuum step lies 0.26 ± 0.05 V from that of the stack with no layer, for an unknown cause. So the zero of these shifts is unsure by about that much, and those from the blank were mostly more negative than the measured ones.", "threshold_shift_of_all_cells_V": {"mean": -1.04, "standard_error": 0.076, "cells": 128, "mean_from_the_stack_with_no_layer": -0.775}, "r2SCAN": {"vacuum_step_hafnia_less_silica_eV": -0.893, "slab_gap_eV": 4.097, "highest_filled_state_shares": {"O": 0.94, "Si": 0.0, "Hf": 0.05, "Ba": 0.0, "Nd": 0.01}, "lowest_empty_state_shares": {"O": 0.47, "Si": 0.02, "Hf": 0.23, "Ba": 0.1, "Nd": 0.18}, "threshold_shift_V": -1.106, "largest_force_left_eV_per_angstrom": 1.982, "dopants": {"Ba": {"effective_coordination_number": 5.89, "oxygen_bond_angstrom": 2.735, "share_of_its_oxygens_on_Si": 0.57, "share_of_its_oxygens_on_Hf": 0.65}, "Nd": {"effective_coordination_number": 5.92, "oxygen_bond_angstrom": 2.401, "share_of_its_oxygens_on_Si": 0.35, "share_of_its_oxygens_on_Hf": 0.74}}, "Si_O_Si_bridges": 41, "oxygens_on_one_Si": 14, "O_O_bonds": 0}, "HSE06_on_that_structure": {"vacuum_step_hafnia_less_silica_eV": -0.987, "slab_gap_eV": 5.134}, "structure_from_the_learned_potentials": {"cell_angstrom": [10.5, 10.5, 29.0], "elements": "O O O O Si O O Si O O O Si O O Si O O Si O O O O O O O O O O Si O Si O Si O O Si O Si O O O O Si O Si O O Si O O Si Si Si O O Si O O O O O Si Si O Si Si O Si Si Si O O O O O O O O O O O Hf Hf O Hf Hf O O O O O O O O O O O O O Hf O Hf O Hf O O O Hf O O O O Hf O O O O O Hf O Hf O Hf Hf Hf Hf Hf Hf Hf Hf O O O Hf Hf O O Hf O O O Hf O Hf Ba Nd O Ba Nd Nd Ba O O O O O O Ba O O Nd O", "tags": "101111010100111100110011010010011000100010010101010101110000000101001001112111112221212111222121222222121211122211112212112111112122122222221112111111111111111111", "positions_angstrom": [[5.96, 4.919, 11.517], [8.316, 8.392, 5.254], [6.392, 6.429, 13.794], [2.392, 0.157, 16.574], [4.419, 1.848, 11.557], [9.43, 3.621, 9.673], [6.318, 6.711, 5.076], [3.426, 5.35, 14.032], [1.421, 1.264, 5.33], [6.547, 0.146, 9.98], [6.534, 1.057, 5.755], [5.37, 5.598, 5.767], [4.29, 9.316, 9.977], [3.864, 3.379, 11.531], [8.745, 7.497, 10.737], [0.025, 2.734, 12.054], [9.181, 1.003, 5.396], [1.27, 0.757, 8.627], [7.365, 10.037, 12.413], [8.647, 1.38, 10.912], [0.269, 9.429, 5.53], [5.67, 9.144, 5.562], [7.335, 7.109, 11.546], [3.064, 7.486, 8.706], [2.613, 5.385, 7.371], [4.14, 5.331, 9.653], [7.86, 4.992, 7.932], [8.038, 2.604, 7.112], [4.373, 4.876, 11.217], [3.978, 0.631, 5.531], [2.709, 4.539, 5.986], [9.232, 6.213, 9.86], [2.78, 8.659, 9.808], [3.137, 3.019, 6.284], [5.168, 0.045, 7.828], [8.206, 8.943, 8.155], [1.635, 9.796, 9.338], [0.126, 0.5, 5.913], [1.202, 4.577, 5.394], [2.591, 0.856, 7.7], [3.601, 0.927, 12.587], [9.595, 8.329, 7.576], [6.825, 8.054, 5.837], [3.664, 5.767, 12.422], [2.78, 1.459, 6.199], [4.25, 1.396, 9.984], [8.992, 4.563, 5.592], [7.015, 5.724, 12.427], [10.44, 6.802, 5.602], [6.053, 1.803, 11.884], [10.389, 5.257, 6.075], [1.169, 9.753, 15.996], [3.793, 6.082, 8.211], [9.664, 8.072, 11.928], [0.669, 1.62, 9.861], [7.198, 0.731, 11.354], [3.939, 5.173, 5.099], [8.042, 10.459, 7.589], [7.034, 8.044, 7.466], [0.086, 0.824, 7.526], [4.993, 6.322, 7.168], [9.786, 8.22, 5.961], [7.77, 4.099, 6.582], [8.339, 8.72, 9.735], [9.235, 4.966, 8.801], [5.053, 0.118, 9.403], [6.305, 4.276, 5.924], [5.329, 0.082, 6.205], [9.898, 2.412, 10.63], [7.97, 1.132, 6.477], [10.423, 5.112, 7.709], [2.367, 8.333, 11.309], [2.079, 6.674, 20.148], [9.916, 3.584, 20.336], [5.8, 7.044, 23.87], [9.988, 7.198, 20.112], [7.059, 2.622, 19.024], [7.431, 7.642, 19.047], [5.279, 0.827, 17.561], [9.625, 2.066, 17.779], [8.562, 1.792, 22.108], [1.842, 8.789, 23.496], [4.429, 0.04, 22.397], [4.613, 3.721, 20.189], [9.676, 3.542, 22.397], [5.982, 8.701, 19.807], [5.84, 5.287, 21.914], [1.942, 4.223, 19.257], [4.648, 4.434, 14.637], [5.057, 8.858, 18.012], [8.242, 7.038, 23.922], [2.99, 0.04, 23.921], [3.313, 5.291, 22.109], [1.896, 10.22, 19.672], [0.549, 7.042, 23.868], [6.8, 7.652, 16.122], [5.8, 3.54, 23.872], [0.592, 8.788, 21.911], [2.99, 3.54, 23.924], [1.842, 5.29, 23.496], [8.241, 0.039, 23.921], [7.094, 8.789, 23.498], [9.276, 5.343, 15.722], [1.842, 1.788, 23.497], [6.836, 0.08, 19.937], [0.59, 5.291, 21.91], [2.444, 8.378, 18.096], [1.167, 8.401, 19.878], [5.122, 9.993, 15.037], [3.313, 1.791, 22.108], [8.564, 8.789, 22.107], [8.562, 5.291, 22.106], [0.308, 5.299, 19.659], [4.463, 10.375, 20.228], [4.768, 6.969, 20.256], [8.999, 2.577, 15.309], [8.241, 3.542, 23.924], [5.84, 1.782, 21.914], [2.372, 6.97, 16.742], [0.59, 1.781, 21.912], [5.646, 5.972, 15.766], [9.8, 0.154, 20.265], [7.093, 1.788, 23.498], [3.467, 10.233, 18.317], [6.264, 9.732, 16.553], [3.569, 5.404, 19.518], [8.38, 1.073, 19.231], [8.584, 3.913, 16.848], [4.427, 3.541, 22.401], [5.292, 1.731, 19.547], [2.99, 7.04, 23.922], [5.841, 8.788, 21.914], [0.384, 0.17, 14.861], [9.679, 0.041, 22.395], [7.093, 5.29, 23.499], [3.313, 8.79, 22.107], [0.55, 3.542, 23.866], [4.428, 7.042, 22.398], [5.8, 0.041, 23.87], [0.549, 0.04, 23.868], [7.99, 10.493, 17.592], [9.294, 0.722, 16.13], [4.0, 5.847, 17.55], [9.678, 7.041, 22.395], [4.033, 1.828, 15.213], [9.024, 7.347, 17.459], [8.383, 5.004, 12.751], [4.41, 8.74, 12.88], [8.083, 8.374, 13.728], [1.155, 1.925, 19.601], [7.015, 5.092, 19.768], [6.718, 4.636, 16.75], [10.439, 9.574, 17.078], [7.962, 10.071, 15.194], [1.964, 4.808, 14.366], [3.743, 6.717, 14.97], [3.358, 1.761, 18.791], [0.808, 10.248, 12.104], [1.594, 8.313, 15.402], [0.803, 6.347, 17.703], [10.188, 4.169, 13.827], [9.166, 5.105, 18.379]]}, "structure_after_r2SCAN": {"cell_angstrom": [10.5, 10.5, 29.0], "elements": "O O O O Si O O Si O O O Si O O Si O O Si O O O O O O O O O O Si O Si O Si O O Si O Si O O O O Si O Si O O Si O O Si Si Si O O Si O O O O O Si Si O Si Si O Si Si Si O O O O O O O O O O O Hf Hf O Hf Hf O O O O O O O O O O O O O Hf O Hf O Hf O O O Hf O O O O Hf O O O O O Hf O Hf O Hf Hf Hf Hf Hf Hf Hf Hf O O O Hf Hf O O Hf O O O Hf O Hf Ba Nd O Ba Nd Nd Ba O O O O O O Ba O O Nd O", "tags": "101111010100111100110011010010011000100010010101010101110000000101001001112111112221212111222121222222121211122211112212112111112122122222221112111111111111111111", "positions_angstrom": [[6.064, 4.808, 11.329], [8.316, 8.392, 5.254], [6.526, 6.254, 13.614], [3.102, 0.319, 16.185], [4.49, 1.875, 11.48], [9.529, 3.69, 9.708], [6.318, 6.711, 5.076], [3.547, 5.358, 13.868], [1.421, 1.264, 5.33], [6.501, 0.078, 10.007], [6.534, 1.057, 5.755], [5.37, 5.598, 5.767], [4.214, 9.327, 9.972], [3.895, 3.387, 11.499], [8.754, 7.502, 10.694], [0.014, 2.525, 12.074], [9.181, 1.003, 5.396], [1.27, 0.757, 8.627], [7.585, 10.309, 12.39], [8.627, 1.445, 10.606], [0.269, 9.429, 5.53], [5.67, 9.144, 5.562], [7.317, 7.039, 11.375], [3.053, 7.468, 8.717], [2.613, 5.385, 7.371], [4.179, 5.275, 9.574], [7.86, 4.992, 7.932], [8.038, 2.604, 7.112], [4.465, 4.849, 11.116], [3.978, 0.631, 5.531], [2.709, 4.539, 5.986], [9.281, 6.271, 9.777], [2.716, 8.648, 9.791], [3.137, 3.019, 6.284], [5.168, 0.045, 7.828], [8.206, 8.943, 8.155], [1.581, 9.78, 9.306], [0.126, 0.5, 5.913], [1.202, 4.577, 5.394], [2.591, 0.856, 7.7], [3.85, 0.893, 12.576], [9.595, 8.329, 7.576], [6.825, 8.054, 5.837], [3.836, 5.813, 12.285], [2.78, 1.459, 6.199], [4.26, 1.416, 9.929], [8.992, 4.563, 5.592], [7.128, 5.623, 12.226], [10.44, 6.802, 5.602], [6.144, 1.962, 11.742], [10.389, 5.257, 6.075], [1.782, 9.935, 15.803], [3.793, 6.082, 8.211], [9.576, 8.072, 11.944], [0.73, 1.664, 9.829], [7.251, 0.832, 11.24], [3.939, 5.173, 5.099], [8.042, 10.459, 7.589], [7.034, 8.044, 7.466], [0.086, 0.824, 7.526], [4.993, 6.322, 7.168], [9.786, 8.22, 5.961], [7.77, 4.099, 6.582], [8.363, 8.764, 9.732], [9.235, 4.966, 8.801], [5.022, 0.098, 9.398], [6.305, 4.276, 5.924], [5.329, 0.082, 6.205], [9.939, 2.418, 10.588], [7.97, 1.132, 6.477], [10.423, 5.112, 7.709], [2.266, 8.321, 11.279], [2.508, 6.951, 19.641], [10.481, 3.709, 19.932], [6.403, 7.235, 23.474], [10.439, 7.351, 19.772], [7.663, 2.91, 18.545], [7.963, 8.2, 18.365], [5.867, 0.86, 17.236], [10.346, 2.186, 17.513], [9.166, 1.983, 21.711], [2.446, 8.98, 23.1], [5.032, 0.232, 22.001], [5.186, 3.926, 19.811], [10.279, 3.734, 22.0], [6.536, 8.985, 19.476], [6.444, 5.478, 21.518], [2.454, 4.41, 18.912], [4.685, 4.374, 14.492], [5.478, 8.947, 17.753], [8.845, 7.23, 23.526], [3.593, 0.231, 23.524], [3.917, 5.482, 21.712], [2.519, 10.445, 19.412], [1.152, 7.233, 23.472], [7.126, 7.433, 15.936], [6.403, 3.731, 23.475], [1.195, 8.98, 21.515], [3.594, 3.731, 23.528], [2.445, 5.481, 23.1], [8.844, 0.231, 23.524], [7.698, 8.98, 23.101], [9.467, 5.377, 15.432], [2.446, 1.979, 23.1], [7.468, 0.351, 19.623], [1.194, 5.482, 21.514], [2.908, 8.624, 17.736], [1.496, 8.764, 19.353], [6.191, 9.703, 14.765], [3.916, 1.982, 21.711], [9.168, 8.98, 21.711], [9.165, 5.482, 21.71], [0.786, 5.505, 19.245], [5.096, 10.591, 19.855], [5.355, 7.185, 19.892], [9.31, 2.577, 15.125], [8.844, 3.733, 23.528], [6.444, 1.973, 21.518], [2.839, 7.147, 16.479], [1.193, 1.972, 21.516], [5.896, 5.879, 15.592], [10.432, 0.245, 19.852], [7.696, 1.979, 23.102], [4.019, 10.411, 17.986], [6.994, 9.604, 16.541], [4.02, 5.637, 19.259], [9.007, 1.39, 19.014], [8.887, 3.896, 16.652], [5.031, 3.732, 22.004], [5.874, 1.966, 19.126], [3.594, 7.231, 23.525], [6.444, 8.979, 21.518], [0.967, 0.352, 14.719], [10.282, 0.232, 21.999], [7.696, 5.481, 23.102], [3.916, 8.981, 21.711], [1.153, 3.733, 23.47], [5.031, 7.233, 22.001], [6.404, 0.232, 23.474], [1.152, 0.232, 23.472], [8.458, 10.969, 17.3], [9.887, 0.809, 15.951], [4.46, 6.03, 17.286], [10.282, 7.232, 21.999], [5.034, 1.749, 14.887], [9.544, 7.366, 16.827], [8.504, 4.889, 12.443], [4.219, 8.741, 12.847], [7.698, 8.436, 13.526], [1.755, 2.146, 19.23], [7.487, 5.48, 19.339], [6.98, 4.467, 16.428], [11.165, 9.782, 17.037], [8.983, 9.39, 15.387], [2.022, 4.996, 14.1], [4.002, 6.721, 14.745], [3.96, 1.963, 18.415], [0.584, 10.172, 12.098], [2.15, 8.514, 15.11], [1.206, 6.493, 17.283], [10.344, 4.232, 13.593], [9.593, 5.246, 18.03]]}, "notes_on_the_results": {"known_limit": "Where our DFT code holds a lanthanide's 4f shell in the core, it uses pslibrary's PAW files with an added f projector. That projector was set by agreement with VASP, so a repeat in VASP isn't wholly independent. "}, "run_times": ["melt and quench of 2 cells with the learned potential PET-MAD, 64 runs (162 atoms): 2,136 to 4,537 s each on 4 vCPUs (AMD EPYC, Intel Xeon).", "r²SCAN relaxation in our DFT code, 128 runs (162 atoms): 134 to 1,223 s each on 16 vCPUs (AMD EPYC, Intel Xeon).", "HSE06 single point in our DFT code, 4 runs (162 atoms): 414 to 756 s each on 16 vCPUs (AMD EPYC, Intel Xeon)."]}